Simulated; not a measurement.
{"material": "amorphous Dy₀.₇Y₀.₃O₁.₅ on GaN", "family": "amorphous insulators on GaN and silicon carbide", "design": {"channel": "GaN", "host": "Dy", "guest": "Y", "share": 0.3, "nitrogen": 0}, "what": "one cell of amorphous Dy₀.₇Y₀.₃O₁.₅", "formula": "Dy28Y12O60", "method": "Quenched from the melt with the learned potential PET-MAD, which also gave the vibrations, and relaxed with its cell in r²SCAN (our DFT code). The gap with vibrations is from one snapshot, so its difference from the gap at rest is noisy. A gap is at Γ. It passes over one filled level for every 20 anions, and up to as many empty ones that are spread over fewer than ten atoms. The optical permittivity is from r²SCAN in VASP.", "check_against_measurements": {"summary": "Barriers for holes were compared with 18 photoemission values from three groups, mostly of simple oxides on GaN. A change of insulator within one group's values was 0.63 eV off, against 1.03 eV for predicting no change, but among the metal oxides alone it was hardly better than predicting no change. Barriers for electrons failed the same check (1.6 eV off, no better than no change), and oxynitrides, the interface's own dipole and the other properties are unchecked.", "properties": {"barrier for holes": {"bar": "missed, with an error in a change of 0.63 eV, where 0.5 was allowed and predicting no change gives 1.03", "least_change_taken_as_resolved": "0.65 eV"}}, "failed": {"barrier for electrons": "an error in a change of 1.63 eV, against a bar of 0.50 and 1.60 for predicting no change"}}, "known_limit": "Against 12 measured cases on GaN and SiC, ten of this method's conduction edges were within about 0.8 eV, as often high as low. MgO's was about 3 eV too low, and that of an oxide of Al and Ti 1.5 eV too high. So a change in the barrier for electrons between insulators was no better than predicting none. Where our DFT code holds a lanthanide's 4f shell in the core, it uses pslibrary's PAW files with an added f projector. That projector was set by agreement with VASP, so a repeat in VASP isn't wholly independent.", "caveats": ["The learned potential treated Dy as Y. DFT has Dy with its 4f shell in the core, so the edges leave out any 4f levels.", "By our own rule, a cell is partly crystallised if its cations' strongest Bragg peak is over half a perfect crystal's. Glassy ones have 0.15 to 0.4 of it, and some lie between.", "The hybrid's gaps of these glasses can miss those of real films by about 2 eV either way. Silica's is 9.9 eV against a measured 8.9 (Afanas'ev and Stesmans, 2000), and MgO's barriers on GaN are 2.3 eV for holes and 0.1 for electrons, against a measured 1.2 and 2.8 (Supardan and colleagues, 2019)."], "quench_ps": 14.1, "partly_crystallised": false, "density_g_cm3": 7.011, "optical_permittivity_zz": 3.752, "gap_ev": {"r2scan": 3.784, "hse06": 4.771, "dielectric_dependent_pbe0": 5.652, "dielectric_dependent_pbe0_with_vibrations": 5.335}, "cations": {"Dy": {"anions_around": 5.929, "median_bond_angstrom": 2.272}, "Y": {"anions_around": 6.333, "median_bond_angstrom": 2.283}}, "largest_force_left_ev_angstrom": 0.063, "structure_from_learned_potential": {"lattice_angstrom": [[11.618, 0.0, 0.0], [0.0, 11.618, 0.0], [0.0, 0.0, 11.618]], "sites_fractional": [["Y", 0.9593, 0.778, 0.1675], ["Y", 0.2354, 0.7434, 0.9208], ["O", 0.4311, 0.3459, 0.4851], ["Dy", 0.2638, 0.2404, 0.1059], ["Dy", 0.7368, 0.0923, 0.8112], ["O", 0.6167, 0.1257, 0.1983], ["Y", 0.5557, 0.4056, 0.6219], ["Dy", 0.7178, 0.2678, 0.1002], ["O", 0.5682, 0.7913, 0.8551], ["O", 0.4326, 0.8069, 0.616], ["Dy", 0.4829, 0.0407, 0.0818], ["O", 0.8351, 0.22, 0.9289], ["Y", 0.7025, 0.9596, 0.2871], ["Dy", 0.6857, 0.8574, 0.9771], ["O", 0.6364, 0.4989, 0.7645], ["O", 0.0632, 0.8411, 0.0163], ["O", 0.7281, 0.0797, 0.4314], ["Y", 0.2082, 0.4232, 0.8309], ["O", 0.6554, 0.3215, 0.4689], ["O", 0.5813, 0.0419, 0.9167], ["Dy", 0.4887, 0.2318, 0.8437], ["Dy", 0.0001, 0.2652, 0.0387], ["Y", 0.9712, 0.464, 0.2733], ["O", 0.9938, 0.3947, 0.8807], ["O", 0.3652, 0.5447, 0.217], ["O", 0.1568, 0.2397, 0.9258], ["O", 0.0009, 0.5876, 0.1286], ["O", 0.988, 0.7225, 0.3444], ["Dy", 0.8085, 0.2335, 0.5281], ["O", 0.3931, 0.3511, 0.7302], ["Dy", 0.9871, 0.8819, 0.8506], ["O", 0.1193, 0.3541, 0.175], ["Dy", 0.5207, 0.2169, 0.362], ["O", 0.1903, 0.3139, 0.4478], ["Dy", 0.6519, 0.4819, 0.3688], ["Dy", 0.4495, 0.7203, 0.1771], ["Dy", 0.5132, 0.723, 0.4615], ["Y", 0.9998, 0.2147, 0.7697], ["O", 0.9255, 0.7013, 0.8107], ["Dy", 0.0477, 0.4115, 0.5646], ["O", 0.3507, 0.6357, 0.811], ["O", 0.0672, 0.0446, 0.8099], ["Y", 0.1972, 0.5356, 0.1178], ["Dy", 0.8325, 0.6879, 0.4378], ["Dy", 0.7711, 0.3855, 0.826], ["Dy", 0.0256, 0.9007, 0.422], ["O", 0.8812, 0.9218, 0.2757], ["O", 0.1064, 0.1233, 0.1411], ["O", 0.8929, 0.3387, 0.666], ["O", 0.1496, 0.7913, 0.7611], ["O", 0.4076, 0.1089, 0.4586], ["O", 0.5417, 0.6023, 0.0424], ["O", 0.265, 0.7255, 0.1137], ["O", 0.807, 0.5549, 0.2993], ["O", 0.6816, 0.8292, 0.4335], ["O", 0.3948, 0.3028, 0.2384], ["O", 0.6056, 0.5688, 0.5244], ["Dy", 0.3051, 0.9792, 0.3773], ["Dy", 0.0822, 0.2096, 0.331], ["O", 0.7888, 0.4827, 0.9899], ["O", 0.3869, 0.8092, 0.3386], ["Dy", 0.528, 0.6143, 0.854], ["O", 0.5773, 0.8809, 0.1369], ["O", 0.6317, 0.3991, 0.2026], ["O", 0.1481, 0.2871, 0.6851], ["O", 0.8583, 0.097, 0.6576], ["Y", 0.1893, 0.9486, 0.1166], ["Y", 0.9561, 0.5724, 0.9429], ["O", 0.1472, 0.5747, 0.9377], ["O", 0.9324, 0.5646, 0.5338], ["O", 0.1334, 0.0598, 0.428], ["O", 0.3073, 0.929, 0.957], ["O", 0.3767, 0.1626, 0.9809], ["O", 0.1554, 0.7811, 0.5145], ["O", 0.1501, 0.8745, 0.2787], ["O", 0.3073, 0.4109, 0.0095], ["O", 0.5837, 0.3231, 0.9776], ["O", 0.341, 0.6092, 0.4731], ["Dy", 0.4709, 0.4271, 0.1032], ["Dy", 0.209, 0.703, 0.353], ["O", 0.8005, 0.7388, 0.0729], ["O", 0.9498, 0.3102, 0.4199], ["O", 0.3341, 0.0459, 0.2031], ["O", 0.8213, 0.9503, 0.8983], ["Dy", 0.4808, 0.9273, 0.752], ["O", 0.1459, 0.5294, 0.3236], ["Dy", 0.3127, 0.4415, 0.3719], ["Dy", 0.3111, 0.2319, 0.5857], ["Y", 0.2829, 0.6909, 0.6381], ["Dy", 0.0176, 0.6889, 0.6499], ["O", 0.6369, 0.9838, 0.6891], ["O", 0.583, 0.6418, 0.2861], ["O", 0.9054, 0.8266, 0.5581], ["O", 0.6489, 0.2582, 0.7324], ["Dy", 0.715, 0.5828, 0.127], ["O", 0.3745, 0.0979, 0.7306], ["O", 0.8847, 0.3097, 0.1778], ["Y", 0.7591, 0.9507, 0.5644], ["Dy", 0.2418, 0.0809, 0.8592], ["O", 0.1468, 0.5412, 0.6689]]}, "structure_after_r2scan": {"lattice_angstrom": [[11.638, 0.117, -0.087], [0.117, 11.593, 0.014], [-0.087, 0.014, 11.547]], "sites_fractional": [["Y", 0.9617, 0.7789, 0.1639], ["Y", 0.2338, 0.7419, 0.9202], ["O", 0.4299, 0.3377, 0.489], ["Dy", 0.2647, 0.2401, 0.1066], ["Dy", 0.7377, 0.0931, 0.8126], ["O", 0.6156, 0.1238, 0.1982], ["Y", 0.5534, 0.4026, 0.6232], ["Dy", 0.7175, 0.2636, 0.1049], ["O", 0.5692, 0.7892, 0.8552], ["O", 0.4304, 0.8061, 0.6167], ["Dy", 0.4831, 0.0404, 0.0839], ["O", 0.8318, 0.2203, 0.9338], ["Y", 0.6952, 0.9548, 0.2888], ["Dy", 0.6851, 0.8599, 0.9764], ["O", 0.6347, 0.4966, 0.7646], ["O", 0.0626, 0.8432, 0.0125], ["O", 0.7165, 0.0815, 0.4316], ["Y", 0.2132, 0.4231, 0.8288], ["O", 0.6558, 0.3222, 0.472], ["O", 0.5833, 0.0418, 0.9188], ["Dy", 0.4893, 0.2313, 0.847], ["Dy", 0.999, 0.2672, 0.0391], ["Y", 0.9746, 0.4683, 0.2717], ["O", 0.9857, 0.3941, 0.8796], ["O", 0.366, 0.5465, 0.2187], ["O", 0.1569, 0.2414, 0.9246], ["O", 0.0008, 0.5893, 0.1254], ["O", 0.0018, 0.7226, 0.3402], ["Dy", 0.8108, 0.232, 0.5263], ["O", 0.3892, 0.3492, 0.7324], ["Dy", 0.9864, 0.8846, 0.8461], ["O", 0.1191, 0.3562, 0.172], ["Dy", 0.5251, 0.213, 0.3695], ["O", 0.1902, 0.316, 0.4469], ["Dy", 0.6622, 0.4847, 0.3722], ["Dy", 0.4487, 0.7204, 0.177], ["Dy", 0.5118, 0.7208, 0.463], ["Y", 0.0027, 0.2176, 0.7713], ["O", 0.9246, 0.7044, 0.8062], ["Dy", 0.0465, 0.4109, 0.5629], ["O", 0.3504, 0.6324, 0.8125], ["O", 0.0684, 0.0456, 0.8108], ["Y", 0.1975, 0.5344, 0.117], ["Dy", 0.8409, 0.7008, 0.4246], ["Dy", 0.7728, 0.384, 0.8273], ["Dy", 0.0297, 0.9036, 0.4235], ["O", 0.8726, 0.9076, 0.2873], ["O", 0.106, 0.1252, 0.1395], ["O", 0.8921, 0.3386, 0.6634], ["O", 0.1479, 0.79, 0.7586], ["O", 0.4088, 0.1052, 0.4597], ["O", 0.5388, 0.6017, 0.0442], ["O", 0.2601, 0.7268, 0.116], ["O", 0.811, 0.562, 0.2955], ["O", 0.6774, 0.8285, 0.4359], ["O", 0.3979, 0.3025, 0.2408], ["O", 0.5929, 0.5615, 0.5252], ["Dy", 0.3047, 0.9789, 0.3776], ["Dy", 0.0845, 0.213, 0.3303], ["O", 0.7871, 0.4906, 0.9843], ["O", 0.3859, 0.8085, 0.3372], ["Dy", 0.5287, 0.6133, 0.856], ["O", 0.5762, 0.8786, 0.1375], ["O", 0.6368, 0.4008, 0.2059], ["O", 0.1477, 0.2866, 0.6843], ["O", 0.8561, 0.0945, 0.6577], ["Y", 0.1896, 0.9487, 0.1139], ["Y", 0.9539, 0.5742, 0.9392], ["O", 0.1457, 0.5741, 0.9351], ["O", 0.9331, 0.568, 0.5242], ["O", 0.1352, 0.0624, 0.4288], ["O", 0.3078, 0.927, 0.9558], ["O", 0.3757, 0.1609, 0.9798], ["O", 0.1569, 0.7842, 0.5128], ["O", 0.1486, 0.8801, 0.277], ["O", 0.3086, 0.4088, 0.0112], ["O", 0.5829, 0.3224, 0.9824], ["O", 0.3397, 0.6091, 0.4729], ["Dy", 0.4721, 0.4266, 0.1084], ["Dy", 0.2101, 0.7036, 0.3493], ["O", 0.799, 0.7404, 0.075], ["O", 0.9499, 0.3074, 0.4202], ["O", 0.3332, 0.0467, 0.2031], ["O", 0.8229, 0.9508, 0.9034], ["Dy", 0.4819, 0.9265, 0.7506], ["O", 0.1494, 0.5287, 0.3205], ["Dy", 0.316, 0.4418, 0.3737], ["Dy", 0.3107, 0.229, 0.5857], ["Y", 0.2824, 0.6908, 0.6374], ["Dy", 0.0177, 0.6891, 0.6472], ["O", 0.6392, 0.9793, 0.693], ["O", 0.5827, 0.6406, 0.2887], ["O", 0.9086, 0.8294, 0.5552], ["O", 0.6478, 0.2563, 0.7367], ["Dy", 0.7144, 0.5838, 0.1258], ["O", 0.3757, 0.0973, 0.7309], ["O", 0.8855, 0.3147, 0.1781], ["Y", 0.7572, 0.9509, 0.5645], ["Dy", 0.2441, 0.0811, 0.858], ["O", 0.1466, 0.5402, 0.6665]]}, "run_times": ["r²SCAN and HSE06 on the channel's crystal in our DFT code (4 atoms): 11 s on 16 vCPUs (Intel Xeon).", "melt, quench and vibrations of the glass with PET-MAD, 6 runs (100 atoms): 1,499 to 1,558 s each on 4 vCPUs (AMD EPYC).", "r²SCAN relaxation of the glass in our DFT code, 6 runs (100 atoms): 156 to 472 s each on 16 vCPUs (Intel Xeon).", "levels of the glass in our DFT code, once with HSE06 and twice with dielectric-dependent PBE0, 6 runs (100 atoms): 427 to 939 s each on 16 vCPUs (Intel Xeon).", "melt and quench of the insulator on the channel with PET-MAD, 10 runs (277 atoms): 1,023 to 1,332 s each on 16 vCPUs (AMD EPYC, Intel Xeon).", "r²SCAN relaxation of the stack in our DFT code, 10 runs (367 atoms): 448 to 1,410 s each on 16 vCPUs (Intel Xeon)."]}